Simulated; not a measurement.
{"formula": "PuHBrCl", "space_group": "R3m", "property": "magnetic ordering temperature, exchange couplings and magnons", "method": {"name": "r²SCAN+rVV10 fit to collinear orders' energies, with a classical Monte Carlo", "program": "The DFT code and UppASD 6.0.2", "known_error": "Our tests had too few crystals with such spins to give its error."}, "notes": ["These values belong to the calculated collinear order, which may well not be the real one, and another order would have others.", "The couplings are from the energies of collinear orders, with the relaxed crystal held. 14 runs were made, in cells of up to 16 atoms. The k-meshes have 48 to 121 points. The order's distortion, which is averaged out of the structure, is left out of these runs too. It lowers the calculated order, so the model can understate that order's stability and its ordering temperature.", "The Curie–Weiss temperature is much rougher than an ordering temperature, and can have the wrong sign where couplings compete.", "With the same couplings, quantum spins S would have mean-field and Curie–Weiss temperatures (S + 1)/S times as large as these classical ones.", "The remaining notes are on the crystal's structure and ground state.", "A partly filled 5f shell has several states in r²SCAN, and a calculation can end in one that is up to 0.1 eV per atom above the lowest, with another gap and another ranking of the magnetic orders.", "r²SCAN puts the filled 5f levels of plutonium too high and the empty ones too low, so the real gap may be much wider than r²SCAN's, as it was by 1.5 to 2 eV in our tests of three dioxides.", "With spin–orbit coupling a gap in r²SCAN+rVV10 is usually too narrow, so it needn't be nearer the real one than the gap without.", "r²SCAN+rVV10 can choose the wrong magnetic order, or give one to a crystal that really has none."], "caution": "Some of these results are doubtful; see the notes after them.", "structure": {"cell": {"a": 3.905, "c": 20.145}, "sites": [["Pu", "3a", 0, 0, 0], ["H", "3a", 0, 0, 0.3356], ["Br", "3a", 0, 0, 0.7641], ["Cl", "3a", 0, 0, 0.5805]], "relaxed_in": "r²SCAN+rVV10", "starting_structure": "a calculated one from the Alexandria database"}, "values": {"neel_temperature_K": null}, "ground_state": {"method": "r²SCAN+rVV10", "program": "dft", "energy_above_hull_meV_per_atom": 0, "magnetic_order": "antiferromagnetic"}, "notes_on_the_results": {"notes": ["The fit is too poor for any of the figures below to be given as a value. Such a misfit comes from couplings of more than two spins, from orbitals that are filled differently in different orders, or from longer couplings than could be fitted.", "They are fitted to E = −Σ J e·e over pairs of unit vectors, so a positive J favours parallel spins. There are 4 couplings, out to 7.8 Å, which take in those of longer bonds. Of the couplings, 1 is too small to tell from none, and taken as none. The fit misses the energies by 1.2 meV per spin, where those energies span 11 meV per spin. The spins are Pu 5.0 μB, by the orders' net moments. Spin–orbit coupling is left out, and the functional describes the f moments of Pu badly, so what follows may be far from the truth.", "The chief couplings in meV, each with the first atom's number of such neighbours and how their spins lie: Pu–Pu −1.61 (6 at 3.91 Å, 67% opposed), +2.19 (6 at 6.76 Å, 33% opposed), −1.66 (6 at 7.81 Å, 67% opposed).", "All of one atom's couplings add up to: Pu +10.9 meV. In such a sum each counts as positive where it favours this order. In the model, parallel spins lie 8.7 meV per spin above this order, with the structure held.", "Cooled in UppASD, the model ends in a spiral or canted state, 6.0 meV per spin below this order. That gain is 52.4% of the cooled state's energy. In that state the Pu–Pu pairs at 6.76 Å that are opposed in this order have a mean cosine of +1.00, and the Pu–Pu pairs at 7.81 Å that are parallel in this order have a mean cosine of −0.50.", "In a classical Monte Carlo (UppASD) the cooled state orders at 52 K, against 89 K in mean field. That state isn't the collinear order that was calculated. In one direction its order has next to no stiffness, since its layers or chains are hardly coupled or since couplings cancel, and a lone layer or chain of such spins never quite orders. So the Monte Carlo's figure is only an estimate: the temperature at which the order spreads across the finite sample that was simulated, or across one of its layers. Whether and where the real crystal orders would depend on its anisotropy and on quantum fluctuations, which are left out. The Curie–Weiss temperature is −25 K for these classical spins.", "The remaining notes are on the crystal's structure and ground state.", "The ground state's moments on plutonium are the spins alone, without the orbital moments that spin–orbit coupling brings. The real moments on plutonium, and their order, may be quite different, or they may vanish.", "In its magnetic order, a distortion shifts atoms by up to 0.02 Å, which is averaged out in the structure that is given."]}, "run_times": {"this_property": ["r²SCAN+rVV10 single point, 8 runs (16 atoms, spin-polarised): from 1.7 min to 6.7 min (both of those: 60 k-points) on 16 vCPUs (Intel Xeon), summing to 22 min.", "r²SCAN+rVV10 single point, 6 runs (8 atoms, spin-polarised): from 54 s (121 k-points) to 5.3 min (120 k-points) on 4 vCPUs (Intel Xeon), summing to 17 min.", "UppASD, classical Heisenberg Monte Carlo temperature scan with the model's ground state (4 spins and 36 couplings per cell, supercells of some thousands of spins): 93 s on 16 vCPUs (AMD EPYC).", "Together these used 7.3 vCPU-hours."]}}